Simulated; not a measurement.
{"series": "Exchange of hydroxide, oxide or water for HF, to give M(III) with 2 × fluoride, at a net charge of 0", "what_changes": "the element M", "about": "These values are gathered from the members' own records, and the series may have further members that aren't given here. A pair of members is compared in the methods that have both. The methods disagree on it if two put it in opposite orders, each by more than any stated margin, and it's otherwise too close to tell if one is within that margin. Signs are counted likewise. A percentage is null where the mean size is within the margin. Agreement between methods doesn't show that they're right.", "quantities": [{"quantity": "log₁₀ K of exchange, with 12 outer waters", "methods_and_checks": ["Single points in def2-TZVPD and SMD water, with any CCSD(T) in a local approximation (DLPNO) and near its basis limit, on B3LYP-D4's structures and vibrations of the lowest forms that a learned potential proposed, at 25 °C. Any CCSD(T) has ωB97M-V's outer waters. All methods share their arrangements, which scatter by about 6 kJ/mol a solute, so small differences between members may be chance. We found too few measured constants of this sort to check it. As a rough guide, this is the check of our binding constants. Against 553 binding constants that were measured, or follow from measured constants, ωB97M-V's values with 12 outer waters were 2.5 powers of ten off on average (50% of their mean size), with a mean error of +1.8."], "members": [{"member": "B", "note": "[BF(OH)₂(H₂O)] + HF ⇌ [BF₂(OH)(H₂O)] + H₂O.", "ωB97M-V": 3.9, "PBE0-D3(BJ)": 3.2, "r²SCAN-D4": 3.1}, {"member": "Sb", "note": "[SbF(OH)₂(H₂O)] + HF ⇌ [SbF₂(OH)(H₂O)₂]. Its record lists a doubt.", "ωB97M-V": 3.9, "PBE0-D3(BJ)": 2.1, "r²SCAN-D4": 2.2, "CCSD(T)": 2.4}], "agreement": {"margin": 0.5, "all methods": {"on_each_member's_sign": {"agree": 2, "disagree": 0}, "on_each_pair's_order": {"agree": 0, "disagree": 0, "too_close_to_tell": 1}}, "PBE0-D3(BJ) against ωB97M-V": {"on_each_member's_sign": {"agree": 2, "disagree": 0}, "on_each_pair's_order": {"agree": 0, "disagree": 0, "too_close_to_tell": 1}, "mean_difference": -1.25, "mean_absolute_difference_as_percent_of_the_mean_size": 32.1, "mean_absolute_difference_in_changes_between_members_as_percent_of_their_mean_size": null}, "r²SCAN-D4 against ωB97M-V": {"on_each_member's_sign": {"agree": 2, "disagree": 0}, "on_each_pair's_order": {"agree": 0, "disagree": 0, "too_close_to_tell": 1}, "mean_difference": -1.25, "mean_absolute_difference_as_percent_of_the_mean_size": 32.1, "mean_absolute_difference_in_changes_between_members_as_percent_of_their_mean_size": null}}}, {"quantity": "log₁₀ K of exchange, with no outer waters", "methods_and_checks": ["Single points in def2-TZVPD and SMD water, with any CCSD(T) in a local approximation (DLPNO) and near its basis limit, on B3LYP-D4's structures and vibrations of the lowest forms that a learned potential proposed, at 25 °C. Each species' form was chosen by ωB97M-V, allowing for outer waters, and so needn't be its lowest without them, or in another method. We found too few measured constants of this sort to check it. As a rough guide, this is the check of our binding constants. Against 553 binding constants that were measured, or follow from measured constants, ωB97M-V's values with no outer waters were 9.3 powers of ten off on average (185% of their mean size), with a mean error of +9.3."], "members": [{"member": "B", "note": "[BF(OH)₂] + HF ⇌ [BF₂(OH)(H₂O)].", "ωB97M-V": 2.2, "PBE0-D3(BJ)": 1.9, "r²SCAN-D4": 2.8, "LC-ωPBE-D3(BJ)": 2.2, "CCSD(T)": 1.5}, {"member": "Sb", "note": "[SbF(OH)₂(H₂O)] + HF ⇌ [SbF₂(OH)(H₂O)₂]. Its record lists a doubt.", "ωB97M-V": 4.2, "PBE0-D3(BJ)": 3.9, "r²SCAN-D4": 4.6, "LC-ωPBE-D3(BJ)": 4.0, "CCSD(T)": 2.7}], "agreement": {"margin": 0.5, "all methods": {"on_each_member's_sign": {"agree": 2, "disagree": 0}, "on_each_pair's_order": {"agree": 1, "disagree": 0}}, "PBE0-D3(BJ) against ωB97M-V": {"on_each_member's_sign": {"agree": 2, "disagree": 0}, "on_each_pair's_order": {"agree": 1, "disagree": 0}, "mean_difference": -0.3, "mean_absolute_difference_as_percent_of_the_mean_size": 9.4, "mean_absolute_difference_in_changes_between_members_as_percent_of_their_mean_size": 0.0}, "r²SCAN-D4 against ωB97M-V": {"on_each_member's_sign": {"agree": 2, "disagree": 0}, "on_each_pair's_order": {"agree": 1, "disagree": 0}, "mean_difference": 0.5, "mean_absolute_difference_as_percent_of_the_mean_size": 15.6, "mean_absolute_difference_in_changes_between_members_as_percent_of_their_mean_size": 10.0}, "LC-ωPBE-D3(BJ) against ωB97M-V": {"on_each_member's_sign": {"agree": 2, "disagree": 0}, "on_each_pair's_order": {"agree": 1, "disagree": 0}, "mean_difference": -0.1, "mean_absolute_difference_as_percent_of_the_mean_size": 3.1, "mean_absolute_difference_in_changes_between_members_as_percent_of_their_mean_size": 10.0}, "CCSD(T) against ωB97M-V": {"on_each_member's_sign": {"agree": 2, "disagree": 0}, "on_each_pair's_order": {"agree": 1, "disagree": 0}, "mean_difference": -1.1, "mean_absolute_difference_as_percent_of_the_mean_size": 34.4, "mean_absolute_difference_in_changes_between_members_as_percent_of_their_mean_size": 40.0}}}, {"quantity": "the product's shortest bond from the centre to that ligand, in Å", "methods_and_checks": ["B3LYP-D4 in C-PCM water, with no outer waters. Each species' form was chosen by ωB97M-V, allowing for outer waters, and so needn't be its lowest without them, or in another method."], "members": [{"member": "B", "note": "In [BF₂(OH)(H₂O)].", "B3LYP-D4": 1.393}, {"member": "Sb", "note": "In [SbF₂(OH)(H₂O)₂].", "B3LYP-D4": 2.014}]}]}